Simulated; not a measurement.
{"film": "amorphous Ga–Zn oxide (Ga:Zn = 2:1)", "defect": "one H in an oxygen vacancy", "method": "Plane-wave PAW DFT in VASP 6.6.1, with the potentials In_d, Ga_d_GW, Zn, O and H, at 450 eV, in a periodic amorphous cell of about 72 metal atoms, made self-consistent at the one k-point (¼, ¼, ¼). Each run begins with a rough one in PBEsol, which in a charged cell gives a BRMIX warning, as it starts from neutral atoms. Every run is a single point at a structure that r²SCAN relaxed in our DFT code, in a cell that a learned potential had quenched. A defect's structure is a minimum from a search about one site. It needn't be the lowest there, nor its charge the stable one. The cell has one defect for about 100 O, and a uniform background cancels any charge. Its O are matched to the perfect film's by the least movement, which also names any vacant site, and a distance from the defect is from the nearest of that site and its H. r²SCAN and LAK are meta-GGAs, and HSE06 is a screened hybrid. A shift is a core electron's binding energy, as XPS sees it, less its element's mean in the perfect cell. An initial-state shift has no hole, and is that of the depth of r²SCAN's 1s level, for the metals too. A shift with the hole comes from the cost in total energy of taking an electron from one atom's O 1s, In 3d, Ga 2p or Zn 2p shell and out of the cell, while the valence electrons relax, without spin, and the atoms and the other core electrons are held. That cost less the 1s level's depth is set against its mean over eight O, or two atoms of that metal, drawn at random from the perfect cell, and the difference is added to the initial-state shift. A defect's cell is aligned with the perfect one on the levels of the half of the atoms that lie furthest from the defect. The atoms described are any hydroxyl's O, the nearest metal to any H on metal and, where electrons are trapped, the nearby metal or pair of metals whose spheres gain most s electrons in r²SCAN. Beside an H, those must also match the metals that hold the electrons in our DFT code. If that leaves no O or no metal, the most changed one is added, which is that within 4 Å whose 1s level the defect moves most, up or down. In, Ga and Zn count as bonded to O within 2.65, 2.35 and 2.5 Å, and to H within 2.45, 2.2 and 2.25, and H to O within 1.3.", "film's_making": "The film is modelled by 8 cubic, periodic and stoichiometric cells of 168 atoms, with no surface and no hydrogen of their own. A learned potential cooled each from a melt, at 10 K/ps from 1,900 to 700 K, at no pressure. r²SCAN relaxed the cells to zero pressure, though a cube keeps a shear stress of about 1 GPa, and aged them: it put a vacancy (neutral, and +2) or a proton at each O, or a hydride beside each metal atom, relaxed, undid that and relaxed again, and kept any form that was over 0.04 eV lower with no O–O or metal–metal bond. A wider search can still find lower ones. A sputtered or ALD film isn't made so, and its structure may differ.", "known_errors": "An initial-state shift can have the wrong sign beside a defect: in our first 450 or so defects, r²SCAN's hole added 0.4 to 1.0 eV at a hydroxyl, and took 0.3 to 1.0 eV from a metal with trapped electrons, 0.2 ± 0.1 from a hydride's metal and 0.1 ± 0.2 from an O beside a vacancy. Beside a charged defect that was alone, with no free carriers, the shifts would be roughly 0.2 eV higher for each positive charge and lower for each negative one, which can be 100% of them, and that isn't added. The few drawn atoms leave the zero of the shifts with a hole unsure by about 0.04 eV, or 8% of a shift of 0.5 eV. In five defects' cells, a cutoff of 600 eV or four k-points moved r²SCAN's shifts by at most 0.01 eV, or 2% of their mean size. Between gases, such shifts were within about 5% of those of PySCF with all electrons, though each metal had only two or three gases. No larger cell was tried, and no second code has repeated a film.", "lab_check": "Against hydroxyls' measured O 1s shifts in eight crystalline hydroxides and oxyhydroxides, r²SCAN's were 14% (0.16 eV) off on average, mostly too small, which passes our bar of 25%. LAK's and HSE06's were 12% off. In amorphous InGaZnO₄, ZnGa₂O₄ and ZnAl₂O₄, seven separations of O 1s from a metal's line, less the same in that metal's own oxide, were 92% (0.23 eV) off in r²SCAN, which misses that bar, though the sources themselves scatter by 0.1 to 0.3 eV. The shifts of metal–metal bonds in GaSe and InSe had the right sign and were 33% too small, but are too few for a test. No shift at a vacancy or a hydride was checked.", "series": "XPS shifts: single H atoms in oxygen vacancies in amorphous Ga–Zn oxide (Ga:Zn = 2:1)", "cell": {"name": "cell 1, site 127", "atoms_with_no_defect": "Ga48 Zn24 O96", "side_Å": 12.83, "film's_density_g/cm³": 5.08}, "charge": "−1", "hydrogen_is": "H on metal", "metals_about_the_vacant_site_in_the_perfect_film": "Ga2Zn", "atoms_within_4_Å_of_the_defect_or_described_below,_by_their_numbers_in_this_cell,_xyz_in_Å": "the vacant site: -0.65 -1.14 -1.49; H 167: 0.00 0.00 0.00; Ga 28: -1.75 -1.21 -0.62; Zn 66: -0.05 -2.29 -2.30; Ga 7: 0.76 0.36 -1.32; Ga 33: -1.46 0.85 1.41; O 125: 1.38 -0.93 -2.42; O 161: -1.71 -1.03 1.29; O 130: 1.88 1.48 -0.38; O 73: -2.26 0.75 -0.63; O 80: 0.67 -2.64 0.74; O 145: -0.92 2.57 0.71; O 81: -0.19 1.51 -2.53; Zn 56: -1.36 2.48 -1.16; Zn 61: 1.00 2.78 0.80; Zn 63: -1.73 0.72 -3.70; O 163: -3.74 -1.52 -0.97; O 159: -0.37 1.09 2.99; O 137: 1.00 -3.89 -1.76; Zn 57: 1.34 -1.78 2.33; O 150: -2.46 -3.18 -3.30; O 157: -3.32 -0.10 -3.15; Ga 8: -3.63 -1.84 -2.79; O 110: 0.16 -2.87 -4.33; O 87: 2.33 -0.17 2.60; O 88: -2.07 -4.26 -0.39; Ga 38: -0.52 -4.08 0.61; Ga 14: 2.03 -3.32 -0.36; O 113: 3.25 -1.91 -0.39; Ga 27: 1.43 1.32 3.27; Ga 43: -4.00 0.69 -1.39; Zn 58: -1.55 -2.28 2.78; O 108: -0.34 0.65 -5.00; Zn 59: 3.25 -1.24 -2.25", "about_this_form": ["Its H is bonded as at charge +1, and metals nearby trap the two further electrons. Except in Ga-rich films with no In, such forms nearly always lie over their site's form at +1 in HSE06, even with the Fermi level at the conduction edge."], "atoms": [{"line": "O 1s of atom 161", "is": "the most changed O within 4 Å", "neighbours_(and_how_many_O_each_metal_has)": "Ga at 1.90 Å (5 O), Ga at 1.91 Å (3 O), Zn at 1.95 Å (4 O)", "from_the_defect_Å": 2.38, "in_the_perfect_film": "Ga at 1.83 Å (4 O), Ga at 1.89 Å (4 O), Zn at 2.02 Å (4 O)", "moved_from_there_Å": 0.28, "initial-state_shift_in_r²SCAN_eV": -0.57, "of_which_the_change_from_the_perfect_film_eV": -0.69, "shift_with_the_hole_eV": {"r²SCAN": -0.84, "LAK": -0.85, "HSE06": -0.87}}, {"line": "Ga 2p of atom 7", "is": "the nearest metal to an H on metal", "neighbours": "O at 1.81, 1.84 and 1.92 Å; H at 1.57 Å; nearest metal Zn at 2.94 Å", "from_the_defect_Å": 1.57, "in_the_perfect_film": "O at 1.82, 1.86, 1.88 and 1.89 Å; nearest metal Zn at 2.79 Å", "moved_from_there_Å": 0.42, "initial-state_shift_in_r²SCAN_eV": -0.36, "of_which_the_change_from_the_perfect_film_eV": -0.27, "shift_with_the_hole_eV": {"r²SCAN": -0.64, "LAK": -0.62, "HSE06": -0.68}}, {"line": "Ga 2p of atom 28", "is": "a metal with a share of the trapped electrons", "neighbours": "O at 1.91, 2.02 and 2.04 Å; nearest metal Zn at 2.63 Å", "from_the_defect_Å": 1.41, "in_the_perfect_film": "O at 1.81, 1.83, 1.85 and 1.89 Å; nearest metal Ga at 2.84 Å", "moved_from_there_Å": 0.46, "s_electrons_gained_in_r²SCAN": 0.14, "initial-state_shift_in_r²SCAN_eV": -0.3, "of_which_the_change_from_the_perfect_film_eV": -0.19, "shift_with_the_hole_eV": {"r²SCAN": -0.87, "LAK": -0.82, "HSE06": -0.92}}], "other_atoms_within_4_Å": {"columns": "the atom (and its neighbours), its distance from the defect in Å, its initial-state shift in r²SCAN, and the change in that from the perfect film, in eV", "rows": ["Zn 66 (3 O, was 4 O) 1.53 0.12 0.52", "Ga 33 (5 O, was 4 O) 2.21 -0.28 -0.11", "O 125 (GaZn2) 2.25 -0.73 0.08", "O 130 (Ga2Zn) 2.42 -0.42 -0.66", "O 73 (Ga3Zn, was Ga2Zn) 2.46 -0.51 -0.25", "O 80 (Ga2Zn) 2.83 -0.28 -0.05", "O 145 (GaZn3) 2.83 -0.39 -0.18", "O 81 (Ga2Zn2) 2.88 0.18 -0.14", "Zn 56 (4 O) 3.06 0.11 -0.12", "Zn 61 (4 O) 3.06 -0.44 -0.28", "Zn 63 (4 O) 3.08 0.13 -0.01", "O 163 (Ga3Zn, was Ga2Zn) 3.16 -0.01 -0.33", "O 159 (Ga3) 3.20 -0.59 -0.06", "O 137 (GaZn2) 3.22 -0.64 -0.12", "Zn 57 (4 O) 3.23 -0.07 0.00", "O 150 (Ga3) 3.27 0.73 -0.17", "O 157 (Ga2Zn) 3.31 -0.29 -0.24", "Ga 8 (4 O) 3.33 0.16 -0.20", "O 110 (Ga2Zn) 3.42 0.13 -0.17", "O 87 (Ga2Zn) 3.49 0.24 0.00", "O 88 (Ga2Zn) 3.60 0.08 -0.03", "Ga 38 (4 O) 3.62 -0.16 0.04", "Ga 14 (4 O) 3.63 -0.45 0.00", "O 113 (Ga2Zn) 3.79 -0.56 -0.06", "Ga 27 (4 O) 3.80 -0.30 -0.03", "Ga 43 (6 O, was 5 O) 3.82 -0.28 -0.19", "Zn 58 (4 O) 3.91 -0.12 -0.20", "O 108 (Ga2Zn) 3.95 -0.60 -0.08", "Zn 59 (4 O) 3.98 -0.23 0.06"]}, "initial-state_shifts_in_r²SCAN_of_the_cell's_95_O": {"mean_change_from_the_perfect_film_of_the_17_within_4_Å_eV": -0.19, "greatest_eV": {"here": 0.91, "at_the_same_sites_in_the_perfect_film": 0.99}, "number_over_+0.8_eV": {"here": 4, "at_the_same_sites_in_the_perfect_film": 5}}, "rough_addition_to_the_shifts_beside_the_defect_if_it_were_alone,_with_no_background_or_free_carriers,_as_a_point_charge_in_the_film's_calculated_static_permittivity_eV": -0.25, "mean_seconds_for_one_hole_on_16_vCPUs,_with_the_last_two_starting_from_r²SCAN's_orbitals": {"the start in PBEsol": 207, "r²SCAN": 204, "LAK": 244, "HSE06": 2172}, "run_times": ["r²SCAN ground state, with core levels and field gradients, in VASP, 2 runs (168 atoms): 523 to 550 s each on 16 vCPUs (AMD EPYC, Intel Xeon).", "single points with a core hole in r²SCAN, then LAK, then HSE06, in VASP, 3 runs (168 atoms): 2,605 to 3,231 s each on 16 vCPUs (AMD EPYC).", "LAK ground state, with core levels and field gradients, in VASP (168 atoms): 563 s on 16 vCPUs (Intel Xeon).", "HSE06 ground state, with core levels and field gradients, in VASP (168 atoms): 4,005 s on 16 vCPUs (AMD EPYC)."]}